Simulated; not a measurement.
{"formula": "BaMnRhO6", "space_group": "P312", "property": "magnetic ordering temperature, exchange couplings and magnons", "method": {"name": "r²SCAN linear response, with a classical Monte Carlo", "program": "The DFT code and UppASD 6.0.2"}, "notes": ["These values belong to the calculated collinear order, which may well not be the real one, and another order would have others.", "The spins are turned slightly, with all the electrons free to relax, and the energy is mapped on E = −Σ J e·e over pairs of unit vectors, so a positive J favours parallel spins.", "The Curie–Weiss temperature is much rougher than an ordering temperature, and can have the wrong sign where couplings compete.", "A coupling's neighbours are the number of such pairs that an atom of its first site has, on average.", "With the same couplings, quantum spins S would have mean-field and Curie–Weiss temperatures (S + 1)/S times as large as these classical ones.", "The remaining notes are on the crystal's structure and ground state.", "r²SCAN can choose the wrong magnetic order, or give one to a crystal that really has none."], "caution": "Some of these results are doubtful; see the notes after them.", "structure": {"cell": {"a": 5.087, "c": 5.715}, "sites": [["Ba", "1a", 0, 0, 0], ["Mn", "1d", "1/3", "2/3", 0.5], ["Rh", "1f", "2/3", "1/3", 0.5], ["O", "6l", 0.0072, 0.3888, 0.6843]], "relaxed_in": "r²SCAN", "starting_structure": "a calculated one from the Alexandria database"}, "values": {"curie_temperature_K": 290, "mean_field_temperature_K": 702, "curie_weiss_temperature_K": -772, "model_keeps_the_order": true, "magnon_bandwidth_meV": 154, "mean_spins_with_what_they_induce_μB": {"Mn": 2.51, "Rh": 2.51}, "chief_couplings": [{"pair": "Mn–Rh", "distance_Å": 2.94, "neighbours": 3, "spins": "opposed", "J_meV": -60.9}, {"pair": "Mn–Rh", "distance_Å": 5.87, "neighbours": 3, "spins": "opposed", "J_meV": -2.1}, {"pair": "Rh–Rh", "distance_Å": 5.09, "neighbours": 6, "spins": "parallel", "J_meV": -2.9}, {"pair": "Rh–Rh", "distance_Å": 7.65, "neighbours": 6, "spins": "parallel", "J_meV": -0.36}, {"pair": "Rh–Rh", "distance_Å": 7.65, "neighbours": 6, "spins": "parallel", "J_meV": 0.1}]}, "ground_state": {"method": "r²SCAN", "program": "dft", "energy_above_hull_meV_per_atom": 92, "magnetic_order": "ferrimagnetic", "kind_of_order_is_decided_in_this_method": null}, "notes_on_the_results": {"notes": ["In this calculation it is an insulator, with a gap of 0.11 eV. That is judged on a k-mesh, between whose points so narrow a gap may close. The moment on O (0.20 μB) counts as induced, and not as a spin. Induced moments are by Hirshfeld's partitioning. The couplings are from the second of two responses, since the first showed spins that the preliminary run lacked.", "All of one atom's couplings add up to: Mn +192, Rh +170 meV. In such a sum each counts as positive where it favours this order. The model fades them out between 7 and 14 Å, and each sum is of the faded ones, though the chief couplings are given whole. In the model, parallel spins lie 190 meV per spin above this order, with the structure held.", "In the model this order is stable against every small turn, so no spiral, canting or other order lies lower.", "In one direction its order has next to no stiffness, since its layers or chains are hardly coupled or since couplings cancel, and a lone layer or chain of such spins never quite orders. So the Monte Carlo's figure is only an estimate: the temperature at which the order spreads across the finite sample that was simulated, or across one of its layers. Whether and where the real crystal orders would depend on its anisotropy and on quantum fluctuations, which are left out.", "The magnons are from linear spin-wave theory without anisotropy, and long waves travel at 47 km/s in the fastest direction and 7.1 in the slowest. The highest magnons lie above this calculation's gap of about 0.11 eV, though the theory assumes that they lie far below the electrons' own excitations. So their bandwidth may be far too high.", "The response is on a k-mesh of 900 points, with a smearing of 0.1 eV. The DFT code warned that this smearing is too wide for a gap on that mesh, so the couplings may be far from those at 0 K.", "Moments on 4d and 5d elements, here Rh, often shrink when they're turned far, which this model leaves out.", "For Cr, Mn, Fe and Ni, r²SCAN's couplings are usually too strong (judging by Alaei et al., arXiv:2504.15764). Classical spins order too low, which partly hides that in the temperature.", "The remaining notes are on the crystal's structure and ground state.", "Whether the kind of order is decided isn't given, since it didn't pass our checks.", "Without a U, the gap in r²SCAN of a compound with moments on an open d shell can be several times too narrow.", "The ground state leaves out spin–orbit coupling, which is strong on Rh, and can change or remove the moments, and with them the order and any gap."]}, "run_times": {"this_property": ["r²SCAN single point (9 atoms, 150 k-points, spin-polarised, light settings): 10 s on 4 vCPUs (AMD EPYC).", "r²SCAN single point with exchange couplings (9 atoms, 900 k-points, spin-polarised): 9.6 min on 16 vCPUs (AMD EPYC).", "r²SCAN single point with exchange couplings (9 atoms, 900 k-points, spin-polarised): 4.3 min on 8 vCPUs (Intel Xeon).", "UppASD, classical Heisenberg Monte Carlo temperature scan with the model's ground state and spin waves (2 spins and 175 couplings per cell, supercells of some thousands of spins): 7.3 min on 2 vCPUs (AMD EPYC).", "Together these used 3.4 vCPU-hours."]}}